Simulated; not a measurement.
{"formula": "BiGa2S4", "space_group": "P4/nnc", "property": "point defect", "of": {"defect": "Se on S's site"}, "method": {"name": "HSE06 supercell at one k-point, with the atoms held where r²SCAN left them after a search in PBEsol, and corrected for its size", "program": "VASP 6.6.1, with our DFT code for the band gap and the permittivities, and pydefect 0.10.1 for the correction"}, "notes": ["Charges from +2 to −2 were calculated, in a supercell of 56 atoms whose images lie 10.7 Å apart. There, at one mean-value k-point, away from Γ, VASP relaxed 14 defect structures with PBEsol, and then, with r²SCAN, the best at each charge that the defect held. A relaxation stops, often at its first step in the second functional, once it is predicted to gain under 4 meV more in the first or 8 meV in the second, and that gain is counted. One that runs out of steps may have up to 50 meV left. The size correction (after Kumagai and Oba) uses a static permittivity of 9.1 to 17.3 by axis.", "An electron that might trap itself beside it wasn't sought. Only the nearest neighbours are listed, so longer bonds may be left out.", "In such a compound of Bi, HSE06's gap may be too wide as well as too narrow, and the levels' depths err with it.", "The remaining notes are on the crystal's structure and ground state.", "Without spin–orbit coupling, the gap in r²SCAN of a compound of Pb, Bi or Po can be far wider than the real one, as it is in PbTe and Bi₂Te₃.", "With spin–orbit coupling a gap in r²SCAN is usually too narrow, so it needn't be nearer the real one than the gap without."], "caution": "Some of these results are doubtful; see the notes after them.", "values": {"host_band_gap_eV": 3.3, "stable_charges": null, "transition_levels": [{"charges": "+2/0", "above_valence_band_eV": null, "below_conduction_band_eV": null}]}, "structure": {"origin_choice": 2, "cell": {"a": 7.594, "c": 12.113}, "sites": [["Bi", "4e", 0.25, 0.25, 0.1201], ["Ga", "4c", 0.25, 0.75, 0.75], ["Ga", "4d", 0.25, 0.75, 0], ["S", "16k", 0.0891, 0.5903, 0.6252]], "relaxed_in": "r²SCAN", "starting_structure": "a calculated one from the Materials Project"}, "ground_state": {"method": "r²SCAN", "program": "our DFT code", "energy_above_hull_meV_per_atom": 0, "magnetic_order": "none"}, "notes_on_the_results": {"notes": ["VASP then ran HSE06 on four of the defect's structures and on the perfect cell, with the atoms held. Those are the states that were stable in r²SCAN or might become so, and the hybrid hasn't tested any other charge. The valence-band top is the perfect cell's highest level, moved by r²SCAN's step from its k-point to the true top, and the gap of 3.3 eV is HSE06's by our DFT code. These values leave out spin–orbit coupling, which narrows the ground state's gap by 0.84 eV.", "The study in r²SCAN has these doubts. At a charge of +2, but for the move of the valence-band top to HSE06's, holes are bound hardly more deeply than in the perfect crystal, if at all, and may lie on the host. So that charge isn't counted. The charge +1 misses being stable by 0.15 eV. But its hole is taken to move with the valence-band top from r²SCAN to HSE06, which adds 0.26 eV, while those at +2 aren't, in much the same structure. So it may be stable, and its energy and levels aren't settled. Whether a charge more positive than 0 is stable isn't known, since that turns on an energy that this method can't give. The hybrid ran only on its structures, so a level beside a charge of +2 isn't settled here either.", "As the Fermi level rises through the gap, the defect's charge seems to go from +2 to 0. (+2/0) isn't settled, and came out 0.46 eV above the valence-band top and 2.83 eV below the conduction-band bottom. It takes more than one electron at once (negative U), and there the charge +1 lies 0.26 eV higher. No negative state was found to be stable in the gap.", "Counting from the valence-band top, the study from r²SCAN's energies, in the same gap, has (+2/0) at 0.49 eV. Not all of that study's levels are settled.", "At a charge of 0, it has 2 Ga at 2.41 Å, where S had 2 Ga at 2.29 Å. At a charge of +2, it has 2 Ga at 2.41 Å, where S had 2 Ga at 2.29 Å, and one Bi atom has moved 1.2 Å off its site."], "on_the_method": {"known_error": "This sort of defect wasn't checked systematically, but donors' levels deeper than 0.1 eV were 0.3 eV from measured ones on average, and anion vacancies' 0.5 eV."}}, "run_times": {"this_property": ["Our DFT code, r²SCAN single point (28 atoms, 18 k-points): 13 s on 4 vCPUs (Intel Xeon 6975P-C).", "Our DFT code, HSE06 single point with band energies (28 atoms, 18 k-points, bands at 4 k-points): 2.9 min on 32 vCPUs (AMD EPYC).", "Our DFT code, r²SCAN single point with band energies (28 atoms, 32 k-points, bands at 4 k-points): 20 s on 4 vCPUs (Intel Xeon 6975P-C).", "Our DFT code, r²SCAN DFPT Γ-point phonons, permittivity and Born charges with their ground state (28 atoms, 18 k-points, further k-points of its own for the field's response): 98 s on 16 vCPUs (AMD EPYC).", "pydefect, finite-size charge corrections, 41 runs: 2 to 6 s each on 4 vCPUs, summing to 2.5 min.", "Its runs, timed or not, include those on the perfect crystal, and the semilocal search for the defect's structures."]}}